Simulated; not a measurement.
{"formula": "C8H7KO2S", "space_group": "P2_1/c", "property": "point defect", "of": {"defect": "H vacancy", "site": ["H", "4e", 0.3361, 0.2119, 0.2863]}, "method": {"name": "r²SCAN+rVV10 supercell at one k-point, searched from several starting structures in PBEsol, corrected for its size, and set against HSE06's band edges", "program": "VASP 6.6.1, with our DFT code for the band edges and the permittivity, and pydefect 0.10.1 for the correction"}, "notes": ["The remaining notes are on the crystal's structure and ground state.", "The gap in r²SCAN+rVV10 is typically 20 to 30% too narrow, by our tests."], "caution": "Some of these results are doubtful; see the notes after them.", "structure": {"cell": {"a": 14.976, "b": 6.944, "c": 8.187, "beta": 99.66}, "sites": [["K", "4e", 0.0609, 0.1117, 0.3023], ["H", "4e", 0.2411, 0.1126, 0.1519], ["H", "4e", 0.2604, 0.6414, 0.42], ["H", "4e", 0.3334, 0.5395, 0.7331], ["H", "4e", 0.3361, 0.2119, 0.2863], ["H", "4e", 0.4288, 0.6117, 0.4808], ["H", "4e", 0.4285, 0.0721, 0.4807], ["H", "4e", 0.5116, 0.504, 0.2582], ["C", "4e", 0.1495, 0.5791, 0.1306], ["C", "4e", 0.2508, 0.5606, 0.1667], ["C", "4e", 0.2933, 0.0852, 0.2587], ["C", "4e", 0.2983, 0.5967, 0.3246], ["C", "4e", 0.2979, 0.0017, 0.5421], ["C", "4e", 0.3923, 0.5782, 0.3583], ["C", "4e", 0.3918, 0.0221, 0.5756], ["C", "4e", 0.4385, 0.5195, 0.2335], ["O", "4e", 0.1034, 0.0613, 0.6615], ["O", "4e", 0.2465, 0.0426, 0.3929], ["S", "4e", 0.1057, 0.7093, 0.5422]], "relaxed_in": "r²SCAN+rVV10", "starting_structure": "a measured one from the Crystallography Open Database"}, "values": {"host_band_gap_eV": 4.31, "stable_charges": [1, 0, -1], "transition_levels": [{"charges": "+1/0", "above_valence_band_eV": 1.91, "below_conduction_band_eV": 2.4}, {"charges": "0/-1", "above_valence_band_eV": 3.76, "below_conduction_band_eV": 0.55}], "formation_energy_with_fermi_level_at_valence_band_top_eV": {"+1": -0.15, "0": 1.76, "-1": 5.53}, "formation_energy_with_fermi_level_in_mid_gap_eV": 1.76, "growth_for_these_energies": {"chemical_potentials_from_elements_at_0_K_eV": {"H": -0.32}, "in_equilibrium_with": ["the phases into which the crystal would decompose, in its place", "elemental C", "solid CH₄ from the Materials Project"]}, "unpaired_electrons": {"+1": 0, "0": 1, "-1": 0}}, "ground_state": {"method": "r²SCAN+rVV10", "program": "our DFT code", "energy_above_hull_meV_per_atom": 198, "magnetic_order": "none"}, "notes_on_the_results": {"notes": ["Charges from +3 to −1 were calculated, in a supercell of 152 atoms whose images lie 10.7 Å apart. There, at one mean-value k-point, away from Γ, VASP relaxed eleven defect structures with PBEsol, and then, with r²SCAN+rVV10, the best at each charge that the defect held. A relaxation stops, often at its first step in the second functional, once it is predicted to gain under 4 meV more in the first or 8 meV in the second, and that gain is counted. One that runs out of steps may have up to 50 meV left. The size correction (after Kumagai and Oba) uses a static permittivity of 3.7 to 4.2 by axis. Of two sites it is on the one that is lowest at a charge of +1, by 2.90 eV in PBEsol. Its other charges were started only there, and on another site its levels may differ. Of the seven sites that H has, only three were calculated.", "Aligned by the mean electrostatic potential, HSE06's valence-band top lies 0.44 eV below r²SCAN+rVV10's, and its conduction-band bottom 0.45 eV above r²SCAN+rVV10's, whose gap is 3.42 eV with the supercell's settings. Unless it is said below, a deep level stays put while those edges move, so its depth changes by that edge's shift.", "At a charge of +1, one C atom nearby moves 1.0 Å away from the site, and then has 2 H at 1.09 Å. At a charge of 0, with one unpaired electron and 73% of the atoms' spin on one C, its nearest C (at first 1.09 Å away) moves about 0.1 Å outwards. At a charge of −1, its nearest C (at first 1.09 Å away) moves about 0.1 Å inwards.", "By these energies the crystal can't form from H₂ and O₂ at 1000 K and 1 bar (−0.71 eV for H and −1.10 eV for O), so, of the growths that its competing phases allow, the one that needs the least of those gases is taken, whether or not it is the best. These energies put the crystal 198 meV per atom above its competing phases of other formulas, so it is taken as level with them, which narrows the chemical potentials' range or fixes them.", "At a charge of +1 the defect can capture an electron from the conduction-band bottom, which frees 2.40 eV. Its luminescence isn't settled, since with the atoms held the charge of 0 didn't stay on the defect, so these numbers are only for information. The atoms then move, by 9.0 amu^½ Å in mass-weighted distance, and give 1.10 eV to phonons, so the emission peaks at 1.30 eV. Of that relaxation, 0.13 eV is the correction for the cell's size, mostly for the ions' polarisation beyond it. The motion and its forces are only those within the cell. By the forces that set off that motion, the phonons' mean energy is 70 meV, and so the Huang–Rhys factor is 16. That makes the band 0.66 eV wide at half its height in the cold, and 0.70 eV at 300 K. The two states' parabolas cross 0.38 eV up, which is the classical barrier to capture without light. Any error in HSE06's gap passes into these energies.", "It didn't settle on every site, so a lower one may have been missed.", "With the Fermi level less than 0.15 eV above the valence-band top its energy is below zero, so it would form until it had pushed the Fermi level back. No growth is in equilibrium with so unstable a crystal. Its own atoms' chemical potentials are on average 0.20 eV higher than those that are used, and one element's may be many times that, which would shift the formation energies, but not the levels.", "By this method, the last electron at a charge of −1 is bound hardly more deeply, if at all, than one that traps itself in the perfect crystal, which gains 0.57 eV with its self-interaction avoided. So it may belong or pass to the host, and that charge may not be stable. Only the nearest neighbours are listed, so longer bonds may be left out. HSE06 often makes so wide a gap too narrow, by a few tenths of an eV or, in the widest, by over 2 eV, so levels may lie further from one edge or both than is given, and one just inside the true gap may be missed. The edges' error also passes into the formation energies of charged states, and of those with a shallow or localised carrier.", "The remaining notes are on the crystal's structure and ground state.", "Its volume ends 6% smaller than in the measured structure from which it began. The calculation leaves out thermal and zero-point expansion."], "on_the_method": {"known_error": "This sort of defect wasn't checked systematically, but donors' levels deeper than 0.1 eV were 0.4 eV from measured ones on average, and anion vacancies' 0.6 eV; formation energies were 0.5 eV off for Schottky and Frenkel pairs, nearly all in halides, and a like calculation of neutral oxygen vacancies was 0.8 eV off."}}, "run_times": {"this_property": ["Our DFT code, r²SCAN single point, 2 runs (76 atoms): 9 s (12 k-points) and 20 s (48 k-points) on 16 vCPUs (AMD EPYC).", "Our DFT code, r²SCAN single point with band energies, 4 runs (76 atoms): from 10 s (24 k-points, bands at 4 k-points) to 27 s (12 k-points, bands at 44 k-points) on 16 vCPUs, summing to 70 s.", "Our DFT code, HSE06 single point with band energies (76 atoms, 9 k-points, bands at 4 k-points): 2.1 min on 32 vCPUs (AMD EPYC).", "Our DFT code, r²SCAN DFPT Γ-point phonons, permittivity and Born charges with their ground state (76 atoms, 12 k-points, further k-points of its own for the field's response): 3.1 min on 16 vCPUs (AMD EPYC).", "pydefect, finite-size charge corrections, 10 runs: 2 to 3 s each on 4 vCPUs, summing to 25 s.", "Its runs, timed or not, include those on the perfect crystal, and any on an element, but not those behind its hull of competing phases."]}}